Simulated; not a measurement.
{"conductor": "TiSi2 (C54)", "space_group": "Fddd", "boundary": "(101) twin boundary", "disorientation_deg": 59, "guest": "Cl in place of Si", "series": ["The resistance that guests add to the (101) twin boundary of TiSi2 (C54)", "The resistance that Cl adds to conductors' grain boundaries"], "method": "Landauer transmission at zero bias between two semi-infinite perfect crystals, from plane-wave PAW DFT in our DFT code, in r²SCAN, PBEsol and LAK (the meta-GGA of Lebeda, Aschebrock and Kümmel), all on one structure. The junction's potential comes from a slab of 138 atoms, with about 15 Å or more of each crystal, k-points that span 38 Å or more, a Gaussian smearing of 0.1 eV and no search for lower electronic states. Each crystal's potential comes from a bulk run of its own. The plane waves fade out smoothly around 360 eV in r²SCAN, 390 eV in PBEsol and 570 eV in LAK. The conductance per area, G, is averaged over the electrons' energies at 300 K, with the atoms at rest, and is summed over 810 inequivalent k-points in r²SCAN, which the program refined. With G₁ and G₂ the perfect crystals' ballistic conductances, the specific resistance is 1/G − (1/G₁ + 1/G₂)/2, a formula that takes the arriving electrons' directions to be randomised. 1 fΩ m² is 10⁻¹⁵ Ω m². Those sizes and methods are of the cell with 2.49 guests per nm². The clean boundary has the same cutoffs, in its own repeat.", "structure_found_by": "The clean boundary is flat, ordered and at 0 K. 928 trials on interatomic potentials, ranked by the learned potential PET-MAD, proposed its forms, at the crystal's own composition. r²SCAN relaxed the best in a periodic bicrystal, whose boundaries are about 14 Å apart, and this is the lowest that ended soundly, or the simplest that ties with it. It was then set between two perfect crystals at r²SCAN's lattice, which were held at the offset of that bicrystal's grains, and r²SCAN relaxed the 19 Å between them again, in a slab with about 7 Å or more of each. At 1.24 guests per nm², a learned potential proposed the guest's sites, r²SCAN relaxed 4 of them, and the lowest sound one was taken. Each denser cell starts from that site in a smaller repeat, with no new search, so it needn't be the lowest form at its coverage, and whether it would form wasn't calculated. Every cell was relaxed as a bicrystal with guests at one of its two boundaries, whose grains could part and slide, and then between perfect crystals as the clean one was. The guests are an ordered array, and not a random one. The dilute guest had no moment over 0.1 μB, so no cell has spin.", "tests": "On 15 ordered grain boundaries in 11 conductors, 25 Å of each crystal in the slab changed the resistance by at most 0.5%. Relaxing a region about 10 Å thicker around each of those boundaries changed its resistance by at most 2%. As a second code, SIESTA with TBtrans repeated 200 of our smaller ordered boundaries in PBEsol, on the same structures and by the same formula. Of those, 95 had a guest, and 183 were drawn at random. It gave no result on 2 more. Our DFT code's whole resistance differed from SIESTA's by a median 1.3%, and by at most 20%. In seven null tests, in which the guest was the host's own atom in a shaken supercell, the resistance came within 1.5% of the clean boundary's, and our margin for a real change is twice that. Without the refined run, what the guests add in the main method moved by a median 0.2% of the clean boundary's resistance, and by at most 3%, in 51 cells of 19 cases. A null test at copper's coherent twin was then 3.6% off, so without that run the margin is 7% at a boundary that reflects under a tenth.", "lab_check": "We found no usable measurement of what a known amount of an impurity adds to a boundary's resistance. On elemental metals' clean boundaries this method missed its lab check, as in earlier studies, since real polycrystals resisted up to several times as much.", "the_dilute_site": {"about": "In r²SCAN, PBEsol and RPBE, on r²SCAN's structures, scaled to each method's lattice, at a fixed length and at 0 K. A negative energy favours the boundary over the guest's lowest such site in the bulk. In 20 tests, twice the area moved such an energy by about 0.04 eV on average (3 to 6% of the mean size), and by 0.2 eV at most. The lab check above isn't of these energies.", "sort": "in place of Si", "distance_from_the_boundary's_plane_A": 0.0, "segregation_energy_eV": {"r²SCAN": 0.05, "PBEsol": 0.07, "RPBE": 0.01}}, "by_coverage": [{"guests_per_nm2": 1.24, "guests'_spacing_along_their_rows_and_between_those_A": [9.6, 8.4], "doubts": ["Some of these results are doubtful; see the notes after them."], "results": {"r²SCAN": {"specific_resistance_fOhm_m2": 1.13, "conductance_per_fOhm_m2": 0.373, "perfect_crystal's_ballistic_conductance_per_fOhm_m2": 0.643, "percent_of_channels_reflected": 42.0, "program's_estimate_of_the_k_sum's_error_in_the_conductance_percent": 0.7}, "PBEsol": {"specific_resistance_fOhm_m2": 1.13, "conductance_per_fOhm_m2": 0.373, "perfect_crystal's_ballistic_conductance_per_fOhm_m2": 0.643, "percent_of_channels_reflected": 42.0, "program's_estimate_of_the_k_sum's_error_in_the_conductance_percent": 0.7}, "LAK": {"specific_resistance_fOhm_m2": 1.11, "conductance_per_fOhm_m2": 0.3762, "perfect_crystal's_ballistic_conductance_per_fOhm_m2": 0.647, "percent_of_channels_reflected": 41.8, "program's_estimate_of_the_k_sum's_error_in_the_conductance_percent": 0.7}}, "clean_boundary's_specific_resistance_fOhm_m2": {"r²SCAN": 0.982, "PBEsol": 0.97, "LAK": 0.965}, "added_resistance_fOhm_m2": {"r²SCAN": 0.144, "PBEsol": 0.156, "LAK": 0.147}, "added_as_percent_of_the_clean": {"r²SCAN": 15, "PBEsol": 16, "LAK": 15}, "agreement": "All 3 methods with a value have it raise the resistance, by 15% to 16%.", "in_r²SCAN": {"guest's_neighbours_within_1.25_times_its_shortest_bonds_A": {"Ti": [2.48, 2.48, 2.5, 2.73, 2.74], "Si": [2.74, 2.79, 2.79, 2.94, 3.04, 3.04]}, "widening_over_the_clean_boundary_A": 0.08, "grains'_slide_from_the_start_A": 0.0, "largest_change_in_a_distance_under_3.5_A_from_the_start_A": 0.02, "guest's_Bader_charge_e": -0.85}, "notes_on_the_results": {"doubts": ["In r²SCAN and PBEsol and LAK this cell or the clean one lacks the second, refined self-consistent run, so their difference is less sure."]}}, {"guests_per_nm2": 2.49, "guests'_spacing_along_their_rows_and_between_those_A": [4.9, 8.2], "doubts": ["Some of these results are doubtful; see the notes after them."], "results": {"r²SCAN": {"specific_resistance_fOhm_m2": 1.16, "conductance_per_fOhm_m2": 0.3685, "perfect_crystal's_ballistic_conductance_per_fOhm_m2": 0.644, "percent_of_channels_reflected": 42.7, "program's_estimate_of_the_k_sum's_error_in_the_conductance_percent": 0.6}, "PBEsol": {"specific_resistance_fOhm_m2": 1.14, "conductance_per_fOhm_m2": 0.3707, "perfect_crystal's_ballistic_conductance_per_fOhm_m2": 0.643, "percent_of_channels_reflected": 42.3, "program's_estimate_of_the_k_sum's_error_in_the_conductance_percent": 0.6}, "LAK": {"specific_resistance_fOhm_m2": 1.17, "conductance_per_fOhm_m2": 0.3687, "perfect_crystal's_ballistic_conductance_per_fOhm_m2": 0.648, "percent_of_channels_reflected": 43.1, "program's_estimate_of_the_k_sum's_error_in_the_conductance_percent": 0.6}}, "clean_boundary's_specific_resistance_fOhm_m2": {"r²SCAN": 0.982, "PBEsol": 0.97, "LAK": 0.965}, "added_resistance_fOhm_m2": {"r²SCAN": 0.178, "PBEsol": 0.171, "LAK": 0.203}, "added_as_percent_of_the_clean": {"r²SCAN": 18, "PBEsol": 18, "LAK": 21}, "agreement": "All 3 methods with a value have it raise the resistance, by 18% to 21%.", "in_r²SCAN": {"guest's_neighbours_within_1.25_times_its_shortest_bonds_A": {"Ti": [2.48, 2.48, 2.5, 2.82, 2.82], "Si": [2.57, 2.69, 2.84, 2.84, 3.02, 3.05]}, "widening_over_the_clean_boundary_A": 0.15, "grains'_slide_from_the_start_A": 0.0, "largest_change_in_a_distance_under_3.5_A_from_the_start_A": 0.12, "guest's_Bader_charge_e": -0.85}, "notes_on_the_results": {"doubts": ["In r²SCAN and PBEsol and LAK this cell or the clean one lacks the second, refined self-consistent run, so their difference is less sure."]}}], "the_boundary": {"about": "In r²SCAN, for the clean boundary in the periodic bicrystal. A bond joins unlike atoms within 3.47 Å. An atom is disturbed if its neighbours lie, as a root mean square, over a tenth of the shortest bond from their places in either grain.", "lattice_constants_A": [4.779, 8.228, 8.521], "energy_J_m2": 0.306, "excess_volume_A3_per_A2": -0.12, "repeat's_area_A2": 40.2, "the_boundary's_plane_is": "a mirror", "disturbed_atoms_per_nm2": 14.9, "net_bonds_missing_per_nm2": 0.0, "shortest_distances_A": {"bicrystal": {"Si–Si": 2.5, "Si–Ti": 2.52, "Ti–Ti": 3.14}, "bulk": {"Si–Si": 2.52, "Si–Ti": 2.55, "Ti–Ti": 3.19}}}, "structure_at_2.49_guests_per_nm2": {"guest's_place_among_the_atoms_between_counted_from_0": 26, "repeat_in_the_plane_A": [[8.228, 0.0, 0.0], [0.0, 4.885, 0.0]], "lower_crystal": {"fills_the_heights_below_A": 5.149, "vectors_A": [[0.0, 4.885, 0.0], [-8.228, 0.0, 0.0], [4.114, -1.1688, 2.0841]], "atoms_A": [["Ti", 9.255, 6.802, 10.359], ["Ti", 7.198, 5.528, 8.275], ["Si", 3.804, 4.254, 6.191], ["Si", 6.478, 4.254, 6.191], ["Si", 4.421, 5.528, 8.275], ["Si", 9.975, 5.528, 8.275]]}, "atoms_between_A": [["Ti", 1.024, 4.253, 6.188], ["Ti", 3.086, 1.807, 6.187], ["Si", 0.311, 1.81, 6.182], ["Si", 5.859, 1.818, 6.187], ["Si", 3.797, 4.249, 6.179], ["Si", 6.482, 4.259, 6.19], ["Si", 4.427, 0.637, 8.25], ["Si", 2.362, 3.088, 8.264], ["Si", 1.744, 0.646, 8.27], ["Si", 7.923, 3.086, 8.263], ["Ti", 5.145, 3.084, 8.278], ["Ti", 7.197, 0.644, 8.28], ["Si", 3.789, 1.901, 10.304], ["Si", 0.307, 4.355, 10.343], ["Ti", 3.074, 4.354, 10.356], ["Si", 6.484, 1.931, 10.352], ["Si", 5.871, 4.386, 10.355], ["Ti", 1.026, 1.916, 10.368], ["Si", 4.35, 3.226, 12.311], ["Si", 1.755, 3.195, 12.442], ["Si", 7.976, 0.735, 12.446], ["Ti", 7.193, 3.171, 12.449], ["Si", 2.38, 0.749, 12.461], ["Ti", 5.196, 0.748, 12.492], ["Si", 3.764, 4.461, 14.542], ["Ti", 3.163, 2.03, 14.542], ["Cl", 5.665, 2.071, 14.542], ["Si", 0.458, 1.996, 14.542], ["Si", 6.635, 4.581, 14.542], ["Ti", 1.026, 4.429, 14.542], ["Ti", 5.197, 0.749, 16.593], ["Si", 2.38, 0.749, 16.624], ["Ti", 7.194, 3.172, 16.636], ["Si", 7.976, 0.736, 16.639], ["Si", 1.755, 3.196, 16.643], ["Si", 4.35, 3.226, 16.774], ["Ti", 1.026, 1.916, 18.717], ["Si", 5.871, 4.386, 18.729], ["Si", 6.484, 1.931, 18.732], ["Ti", 3.074, 4.354, 18.729], ["Si", 0.307, 4.355, 18.741], ["Si", 3.789, 1.902, 18.781], ["Ti", 7.198, 0.645, 20.804], ["Ti", 5.146, 3.084, 20.807], ["Si", 7.923, 3.086, 20.821], ["Si", 1.744, 0.646, 20.815], ["Si", 2.362, 3.088, 20.821], ["Si", 4.427, 0.638, 20.835], ["Ti", 3.086, 1.808, 22.898], ["Ti", 1.024, 4.253, 22.897], ["Si", 3.798, 4.249, 22.906], ["Si", 6.482, 4.259, 22.895], ["Si", 0.311, 1.81, 22.903], ["Si", 5.859, 1.819, 22.897]], "upper_crystal": {"fills_the_heights_above_A": 23.936, "vectors_A": [[0.0, -4.885, 0.0], [8.228, 0.0, 0.0], [-4.114, 1.1688, 2.0841]], "atoms_A": [["Ti", -1.029, -1.904, 24.978], ["Ti", 1.028, -0.63, 22.894], ["Si", 4.422, 0.644, 20.81], ["Si", 1.748, 0.644, 20.81], ["Si", 3.805, -0.63, 22.894], ["Si", -1.749, -0.63, 22.894]]}}, "notes_on_the_results": {"doubts": ["In r²SCAN the guest hardly binds to this boundary, if at all, so it wouldn't gather there. Its site lies 0.0 Å from the plane."]}, "run_times": ["r²SCAN relaxation between two leads, in our DFT code (90 atoms): 9 s on one H200.", "r²SCAN relaxation of a bicrystal and its third vector, in our DFT code, 4 runs (84 to 168 atoms): 26 to 132 s each on 32 vCPUs (AMD EPYC).", "r²SCAN relaxation between two leads, in our DFT code, 2 runs (90 to 180 atoms): 77 to 199 s each on 32 vCPUs (AMD EPYC 9755, Intel Xeon).", "r²SCAN transmission in our DFT code, 3 runs (138 to 276 atoms): 451 to 2,929 s each on 32 vCPUs (AMD EPYC, AMD EPYC 9755).", "PBEsol transmission in our DFT code, 3 runs (138 to 276 atoms): 826 to 3,556 s each on 32 vCPUs (AMD EPYC 9755, Intel Xeon).", "LAK transmission in our DFT code, 2 runs (138 to 276 atoms): 1,446 to 27,318 s each on 32 vCPUs (AMD EPYC, Intel Xeon).", "LAK transmission in our DFT code (138 atoms): 87 s on one H100."]}